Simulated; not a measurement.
{"formula": "Zr5Pt3", "space_group": "P6_3/mcm", "property": "surface energy and work function", "of": {"face": "(1 0 -1 1)", "terminations": ["ZrPt, with Zr at 0.36 Å beneath it as cut", "Zr, with Pt at 0.09 Å beneath it as cut"]}, "method": {"name": "r²SCAN on a slab", "program": "dft", "known_error": "In our r²SCAN tests, work functions were 0.2 eV too low on average and up to 0.7 (37 faces of 16 crystals), and five elements' mean surface energies within 21% of measurement; compounds' are untested."}, "notes": ["The surface stress is rough: in our test on one face of a metal, it went from 0.8 to 1.9 N/m with the mesh and the thickness.", "The cut breaks 24.3 Zr–Pt (2.87 to 2.96 Å), 24.3 Zr–Zr (2.69 to 3.54 Å) and 4.0 Pt–Pt (3.19 Å) bonds per nm², for the two new faces together.", "The slab's two sides differ, so its energy and stress are their means, and any pair of numbers is in the order of the terminations.", "The slab is bare and stoichiometric. A learned potential (PET-OMat) chose its cut and starting positions, from which r²SCAN relaxed it, with its middle held. A reconstruction may have been missed, and no other thickness was tried.", "The values leave out spin–orbit coupling."], "values": {"mean_surface_energy_J_per_m2": 1.86, "work_function_eV": [3.74, 3.56], "mean_tensile_surface_stress_averaged_over_directions_N_per_m": 1.4, "outer_atoms_move_out_from_slab_middle_A": [{"Pt": -0.24, "Zr": -0.39}, {"Zr": -0.05}]}, "structure": {"cell": {"a": 8.274, "c": 5.371}, "sites": [["Zr", "4d", "1/3", "2/3", 0], ["Zr", "6g", 0.2468, 0, 0.25], ["Pt", "6g", 0.6039, 0, 0.25]], "relaxed_in": "r²SCAN", "starting_structure": "a calculated one from the Materials Project", "slab": {"atoms": 48, "thickness_A": 12.9, "surface_cell": {"a": 8.27, "b": 9.86, "gamma": 65.2}}}, "ground_state": {"method": "r²SCAN", "program": "dft", "energy_above_hull_meV_per_atom": 16, "magnetic_order": "none"}, "notes_on_the_results": {"notes": ["Another cut of this face gives 1.83 J/m²."]}, "run_times": {"this_property": ["The learned potential PET-OMat, first guess at the structure, which DFT may not use (16 atoms): 7 s on 4 vCPUs (Intel Xeon).", "The learned potential PET-OMat, screening and relaxations of candidate slabs, 3 runs (at most 112 atoms): from 58 s (1 face) to 4.7 min (11 faces) on 16 vCPUs (AMD EPYC), summing to 7.8 min.", "r²SCAN relaxation in a fixed cell, 5 runs (cell with vacuum): from 44 s (32 atoms, 25 k-points, 6 steps) to 12 min (96 atoms, 15 k-points, 9 steps) on 16 vCPUs (AMD EPYC), summing to 18 min.", "r²SCAN single point, 10 runs: from 16 s (16 atoms, 637 k-points) to 4.9 min (96 atoms, 28 k-points, cell with vacuum) on 16 vCPUs (AMD EPYC), summing to 14 min.", "Together these used 11 vCPU-hours.", "These runs were for 5 cuts of its faces together."]}}